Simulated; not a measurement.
{"series": "elimination from an adsorbed fragment, as the crystal changes (reaction: Si₂H₅* → SiH* + SiH₄(g); face: (001)-2×1; cover of the other sites: H; site: the two atoms of one dimer)", "what_changes": "the crystal", "about": "These values are gathered from the members' own records, and the series may have further members that aren't given here. A pair of members is compared in the methods that have both. The methods disagree on it if two put it in opposite orders, each by more than any stated margin, and it's otherwise too close to tell if one is within that margin. Signs are counted likewise. A percentage is null where the mean size is within the margin. Agreement between methods doesn't show that they're right.", "quantities": [{"quantity": "the barrier from the lowest earlier minimum on the surface to the saddle, in eV", "methods_and_checks": ["Plane-wave PAW DFT on slabs in the DFT code, with no zero-point terms. A learned potential proposed the structures, r²SCAN+rVV10 converged them, and any other method is a single point on those. This sort of step hasn't been checked against measurements. Where 17 of our saddles' energies from the gas were set against experiments, mostly for small molecules on silicon and metals, r²SCAN+rVV10 was off by 0.38 eV on average (70% of their mean size), and too low in 16. On the same structures the error was 0.30 eV (55%) in rev-vdW-DF2, 0.28 eV (51%) in RPBE. RPBE has no dispersion term, so can put a state that dispersion binds, as it does a large adsorbed molecule, far too high. The methods' agreement is therefore also counted without it. A value “on a cluster” is a hybrid's on the slab, corrected to the named method on a cluster that is cut from it, and so isn't independent of that hybrid's."], "members": [{"member": "Ge, at the two atoms of one dimer (Ge–Si₂H₅ and Ge–H)", "r²SCAN+rVV10": 1.88, "CCSD(T) on a cluster": 1.88, "HSE06-D3(BJ)": 1.83, "rev-vdW-DF2": 1.67, "RPBE": 1.89, "ωB97M-V": 1.79}, {"member": "Si, at the two atoms of one dimer (Si–Si₂H₅ and Si–H)", "r²SCAN+rVV10": 1.88, "CCSD(T) on a cluster": 1.87, "HSE06-D3(BJ)": 1.79, "rev-vdW-DF2": 1.69, "RPBE": 1.95, "ωB97M-V": 1.74}], "agreement": {"margin": 0.03, "all methods but CCSD(T) on a cluster and RPBE": {"on_each_member's_sign": {"agree": 2, "disagree": 0}, "on_each_pair's_order": {"agree": 0, "disagree": 0, "too_close_to_tell": 1}}, "all methods": {"on_each_member's_sign": {"agree": 2, "disagree": 0}, "on_each_pair's_order": {"agree": 0, "disagree": 1}}, "HSE06-D3(BJ) against r²SCAN+rVV10": {"on_each_member's_sign": {"agree": 2, "disagree": 0}, "on_each_pair's_order": {"agree": 0, "disagree": 0, "too_close_to_tell": 1}, "mean_difference": -0.07, "mean_absolute_difference_as_percent_of_the_mean_size": 3.7, "mean_absolute_difference_in_changes_between_members_as_percent_of_their_mean_size": null}, "rev-vdW-DF2 against r²SCAN+rVV10": {"on_each_member's_sign": {"agree": 2, "disagree": 0}, "on_each_pair's_order": {"agree": 0, "disagree": 0, "too_close_to_tell": 1}, "mean_difference": -0.2, "mean_absolute_difference_as_percent_of_the_mean_size": 10.6, "mean_absolute_difference_in_changes_between_members_as_percent_of_their_mean_size": null}, "ωB97M-V against r²SCAN+rVV10": {"on_each_member's_sign": {"agree": 2, "disagree": 0}, "on_each_pair's_order": {"agree": 0, "disagree": 0, "too_close_to_tell": 1}, "mean_difference": -0.115, "mean_absolute_difference_as_percent_of_the_mean_size": 6.1, "mean_absolute_difference_in_changes_between_members_as_percent_of_their_mean_size": null}, "CCSD(T) on a cluster against r²SCAN+rVV10": {"on_each_member's_sign": {"agree": 2, "disagree": 0}, "on_each_pair's_order": {"agree": 0, "disagree": 0, "too_close_to_tell": 1}, "mean_difference": -0.005, "mean_absolute_difference_as_percent_of_the_mean_size": 0.3, "mean_absolute_difference_in_changes_between_members_as_percent_of_their_mean_size": null}, "RPBE against r²SCAN+rVV10": {"on_each_member's_sign": {"agree": 2, "disagree": 0}, "on_each_pair's_order": {"agree": 0, "disagree": 0, "too_close_to_tell": 1}, "mean_difference": 0.04, "mean_absolute_difference_as_percent_of_the_mean_size": 2.1, "mean_absolute_difference_in_changes_between_members_as_percent_of_their_mean_size": null}}}, {"quantity": "the largest rise on the whole way from the reactants to the products, any desorption included, in eV", "methods_and_checks": ["Plane-wave PAW DFT on slabs in the DFT code, with no zero-point terms. A learned potential proposed the structures, r²SCAN+rVV10 converged them, and any other method is a single point on those. This sort of step hasn't been checked against measurements. Where 17 of our saddles' energies from the gas were set against experiments, mostly for small molecules on silicon and metals, r²SCAN+rVV10 was off by 0.38 eV on average (70% of their mean size), and too low in 16. On the same structures the error was 0.30 eV (55%) in rev-vdW-DF2, 0.28 eV (51%) in RPBE. RPBE has no dispersion term, so can put a state that dispersion binds, as it does a large adsorbed molecule, far too high. The methods' agreement is therefore also counted without it. A value “on a cluster” is a hybrid's on the slab, corrected to the named method on a cluster that is cut from it, and so isn't independent of that hybrid's."], "members": [{"member": "Ge, at the two atoms of one dimer (Ge–Si₂H₅ and Ge–H)", "r²SCAN+rVV10": 2.03, "CCSD(T) on a cluster": 2.07, "HSE06-D3(BJ)": 2.09, "rev-vdW-DF2": 1.81, "RPBE": 1.91, "ωB97M-V": 2.01}, {"member": "Si, at the two atoms of one dimer (Si–Si₂H₅ and Si–H)", "r²SCAN+rVV10": 2.06, "CCSD(T) on a cluster": 2.09, "HSE06-D3(BJ)": 2.08, "rev-vdW-DF2": 1.88, "RPBE": 1.98, "ωB97M-V": 2.01}], "agreement": {"margin": 0.03, "all methods but CCSD(T) on a cluster and RPBE": {"on_each_member's_sign": {"agree": 2, "disagree": 0}, "on_each_pair's_order": {"agree": 0, "disagree": 0, "too_close_to_tell": 1}}, "all methods": {"on_each_member's_sign": {"agree": 2, "disagree": 0}, "on_each_pair's_order": {"agree": 0, "disagree": 0, "too_close_to_tell": 1}}, "HSE06-D3(BJ) against r²SCAN+rVV10": {"on_each_member's_sign": {"agree": 2, "disagree": 0}, "on_each_pair's_order": {"agree": 0, "disagree": 0, "too_close_to_tell": 1}, "mean_difference": 0.04, "mean_absolute_difference_as_percent_of_the_mean_size": 2.0, "mean_absolute_difference_in_changes_between_members_as_percent_of_their_mean_size": 133.3}, "rev-vdW-DF2 against r²SCAN+rVV10": {"on_each_member's_sign": {"agree": 2, "disagree": 0}, "on_each_pair's_order": {"agree": 0, "disagree": 0, "too_close_to_tell": 1}, "mean_difference": -0.2, "mean_absolute_difference_as_percent_of_the_mean_size": 9.8, "mean_absolute_difference_in_changes_between_members_as_percent_of_their_mean_size": 133.3}, "ωB97M-V against r²SCAN+rVV10": {"on_each_member's_sign": {"agree": 2, "disagree": 0}, "on_each_pair's_order": {"agree": 0, "disagree": 0, "too_close_to_tell": 1}, "mean_difference": -0.035, "mean_absolute_difference_as_percent_of_the_mean_size": 1.7, "mean_absolute_difference_in_changes_between_members_as_percent_of_their_mean_size": 100.0}, "CCSD(T) on a cluster against r²SCAN+rVV10": {"on_each_member's_sign": {"agree": 2, "disagree": 0}, "on_each_pair's_order": {"agree": 0, "disagree": 0, "too_close_to_tell": 1}, "mean_difference": 0.035, "mean_absolute_difference_as_percent_of_the_mean_size": 1.7, "mean_absolute_difference_in_changes_between_members_as_percent_of_their_mean_size": 33.3}, "RPBE against r²SCAN+rVV10": {"on_each_member's_sign": {"agree": 2, "disagree": 0}, "on_each_pair's_order": {"agree": 0, "disagree": 0, "too_close_to_tell": 1}, "mean_difference": -0.1, "mean_absolute_difference_as_percent_of_the_mean_size": 4.9, "mean_absolute_difference_in_changes_between_members_as_percent_of_their_mean_size": 133.3}}}, {"quantity": "the reaction energy, in eV", "methods_and_checks": ["Plane-wave PAW DFT on slabs in the DFT code, with no zero-point terms. A learned potential proposed the structures, r²SCAN+rVV10 converged them, and any other method is a single point on those. This sort of step hasn't been checked against measurements. Where 17 of our saddles' energies from the gas were set against experiments, mostly for small molecules on silicon and metals, r²SCAN+rVV10 was off by 0.38 eV on average (70% of their mean size), and too low in 16. On the same structures the error was 0.30 eV (55%) in rev-vdW-DF2, 0.28 eV (51%) in RPBE. RPBE has no dispersion term, so can put a state that dispersion binds, as it does a large adsorbed molecule, far too high. The methods' agreement is therefore also counted without it. A value “on a cluster” is a hybrid's on the slab, corrected to the named method on a cluster that is cut from it, and so isn't independent of that hybrid's."], "members": [{"member": "Ge, at the two atoms of one dimer (Ge–Si₂H₅ and Ge–H)", "r²SCAN+rVV10": 1.99, "CCSD(T) on a cluster": 1.99, "HSE06-D3(BJ)": 2.01, "rev-vdW-DF2": 1.78, "RPBE": 1.7, "ωB97M-V": 1.93}, {"member": "Si, at the two atoms of one dimer (Si–Si₂H₅ and Si–H)", "r²SCAN+rVV10": 2.06, "CCSD(T) on a cluster": 2.09, "HSE06-D3(BJ)": 2.08, "rev-vdW-DF2": 1.88, "RPBE": 1.77, "ωB97M-V": 2.01}], "agreement": {"margin": 0.03, "all methods but CCSD(T) on a cluster and RPBE": {"on_each_member's_sign": {"agree": 2, "disagree": 0}, "on_each_pair's_order": {"agree": 1, "disagree": 0}}, "all methods": {"on_each_member's_sign": {"agree": 2, "disagree": 0}, "on_each_pair's_order": {"agree": 1, "disagree": 0}}, "HSE06-D3(BJ) against r²SCAN+rVV10": {"on_each_member's_sign": {"agree": 2, "disagree": 0}, "on_each_pair's_order": {"agree": 1, "disagree": 0}, "mean_difference": 0.02, "mean_absolute_difference_as_percent_of_the_mean_size": 1.0, "mean_absolute_difference_in_changes_between_members_as_percent_of_their_mean_size": 0.0}, "rev-vdW-DF2 against r²SCAN+rVV10": {"on_each_member's_sign": {"agree": 2, "disagree": 0}, "on_each_pair's_order": {"agree": 1, "disagree": 0}, "mean_difference": -0.195, "mean_absolute_difference_as_percent_of_the_mean_size": 9.6, "mean_absolute_difference_in_changes_between_members_as_percent_of_their_mean_size": 42.9}, "ωB97M-V against r²SCAN+rVV10": {"on_each_member's_sign": {"agree": 2, "disagree": 0}, "on_each_pair's_order": {"agree": 1, "disagree": 0}, "mean_difference": -0.055, "mean_absolute_difference_as_percent_of_the_mean_size": 2.7, "mean_absolute_difference_in_changes_between_members_as_percent_of_their_mean_size": 14.3}, "CCSD(T) on a cluster against r²SCAN+rVV10": {"on_each_member's_sign": {"agree": 2, "disagree": 0}, "on_each_pair's_order": {"agree": 1, "disagree": 0}, "mean_difference": 0.015, "mean_absolute_difference_as_percent_of_the_mean_size": 0.7, "mean_absolute_difference_in_changes_between_members_as_percent_of_their_mean_size": 42.9}, "RPBE against r²SCAN+rVV10": {"on_each_member's_sign": {"agree": 2, "disagree": 0}, "on_each_pair's_order": {"agree": 1, "disagree": 0}, "mean_difference": -0.29, "mean_absolute_difference_as_percent_of_the_mean_size": 14.3, "mean_absolute_difference_in_changes_between_members_as_percent_of_their_mean_size": 0.0}}}]}